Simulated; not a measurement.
{"formula": "CaPtIn3", "space_group": "I4mm", "property": "plasma frequency and Fermi velocity", "method": {"name": "r²SCAN", "program": "The DFT code and BoltzTraP2 26.3.1", "known_error": "In our tests on 28 metals, its plasma frequencies missed the measured ones by 13% in the median and were mostly too high, most of all in the magnets Fe and FeSn, at 1.7 and 2.6 times the measured."}, "notes": ["BoltzTraP2 interpolated the bands from 387 irreducible k-points. The sums over the Fermi surface are at 300 K, without spin–orbit coupling. The plasma frequency is Drude's, unscreened. All electrons are taken to have one mean free path λ, which isn't calculated. Correlations that make electrons heavier are left out."], "structure": {"cell": {"a": 4.404, "c": 12.625}, "sites": [["Ca", "2a", 0, 0, 0], ["Pt", "2a", 0, 0, 0.4117], ["In", "2a", 0, 0, 0.6191], ["In", "4b", 0, 0.5, 0.2816]], "relaxed_in": "r²SCAN", "starting_structure": "a calculated one from the Open Quantum Materials Database"}, "values": {"plasma_frequency_eV": 5.88, "rms_fermi_velocity_1e5_m_per_s": 8.42, "resistivity_times_mean_free_path_1e-16_ohm_m2": 12.4, "lowest_plasma_frequency_eV": 5.72, "highest_plasma_frequency_eV": 6.19, "resistivity_times_mean_free_path_along_best_axis_1e-16_ohm_m2": 11.7, "resistivity_times_mean_free_path_along_worst_axis_1e-16_ohm_m2": 12.7}, "ground_state": {"method": "r²SCAN", "program": "dft", "energy_above_hull_meV_per_atom": 93, "magnetic_order": "none"}, "notes_on_the_results": {"notes": ["The plasma frequency is 5.72 eV in the ab plane and 6.19 along c, with a root mean square of 5.88. On their own k-mesh, these sums have 0.46 states per eV and atom at the Fermi level.", "The resistivity times λ is 12.7 × 10⁻¹⁶ Ω m² in the ab plane and 11.7 along c, with a harmonic mean of 12.4."]}, "run_times": {"this_property": ["r²SCAN single point with band energies, 4 runs (5 atoms, 400 k-points): from 17 s (bands at 65 k-points) to 46 s (bands at 320 k-points) on 4 vCPUs (Intel Xeon), summing to 2.3 min.", "r²SCAN single point with band energies (5 atoms, 400 k-points, bands at 387 k-points): 14 s on 16 vCPUs (Intel Xeon).", "BoltzTraP2, band interpolation and Boltzmann transport, 3 runs (5 atoms, 4 bands): from 9 s (387 irreducible k-points) to 15 s (161 irreducible k-points) on 4 vCPUs (AMD EPYC), summing to 36 s.", "Together these used 15 vCPU-minutes."]}}